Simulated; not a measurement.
{"title": "First ligand exchange, on β-Si₃N₄(0001) with 6.0 NH₂ and 6.0 NH per nm²: MoF₆ binds at N–H and loses F as HF", "sort": "first ligand exchange", "process": "Steps of this sort occur in a precursor's half-cycle of atomic layer deposition. These molecules and this surface are one of many combinations that were calculated for comparison, and need not be a working process.", "equation": "N–H* + MoF₆ → N–MoF₅* + HF", "notation": "A star marks what is bound to the surface.", "surface": "β-Si₃N₄(0001) with 6.0 NH₂ and 6.0 NH per nm²", "molecules": ["MoF₆, molybdenum hexafluoride", "HF, hydrogen fluoride"], "series": [{"series": "on several surfaces: MoF₆ binds at X–H and loses F as HF", "what_changes": "the surface", "here": "β-Si₃N₄(0001) with 6.0 NH₂ and 6.0 NH per nm²"}, {"series": "on β-Si₃N₄(0001) with 6.0 NH₂ and 6.0 NH per nm²: MF₆ binds at N–H and loses F as HF", "what_changes": "the central atom M", "here": "Mo"}], "method": {"slab": "The slab was cut from the bulk crystal, with five atomic planes. Its lowest layers are held at the bulk's places, and their cut bonds are capped with H. Its top was annealed with the learned potential PET-MAD-S 1.6, and r²SCAN+rVV10 then chose among several forms. The cell has r²SCAN+rVV10's own lattice constants. The crystal's own narrow channels run straight through the slab, to its held back. For this record DFT relaxed all but the 60 held atoms of the slab's 159 (Si₄₅N₆₉H₄₅), in a periodic cell of 13.16 by 13.16 Å at 120° (1.50 nm²) that is 25 Å high.", "dft": "Plane-wave PAW DFT in our DFT code, with a cutoff of 570 eV (around which the plane waves fade out), the Γ point alone, Gaussian smearing of 0.01 eV and a dipole correction. Each gas is one molecule in a box, at the same cutoff. Structures were converged on r²SCAN+rVV10's own forces, to 0.03 eV/Å unless a doubt says otherwise, by our optimiser, in which a learned potential only chooses the next point. Each energy is then a single point with a search for lower electronic states, magnetic ones included. The values in HSE06-D3(BJ), rev-vdW-DF2 and RPBE are such single points on r²SCAN+rVV10's structures, and not those methods' own minima or saddles. RPBE has no dispersion term, so can put a state that dispersion binds, as it does a large adsorbed molecule, far too high.", "search": "Paths were searched with the potential PET-MAD (PET-MAD-S 1.6, learned from r²SCAN without spin), with D3(BJ) added. From 26 choices of reacting atoms it relaxed 212 poses with the bonds half made, tried to climb from 32 of them to saddles, and drove the bonds from 20 other starts, and found 26 paths, repeats included. The choices were of these sorts: at an NH₂ bonded to one Si, with that group's own hydrogen; at an NH₂ bonded to one Si, with the proton brought to an NH bonded to two Si; at an NH₂ bonded to one Si, with the proton brought to an NH₂ bonded to one Si; at an NH bonded to two Si, with that group's own hydrogen; at an NH bonded to two Si, with the proton brought to an NH₂ bonded to one Si; at an NH bonded to two Si, with the proton brought to an NH bonded to two Si; at an NH bonded to two Si, with that group's own hydrogen, from a start that also touches an NH₂ bonded to one Si; at an NH₂ bonded to one Si, with that group's own hydrogen, from a start that also touches an NH bonded to two Si; and 1 more. A second learned potential made 186 further searches for saddles and relaxed 200 poses of the adsorbed gas. The path that is given began as the second potential's proposal. 9 of the lowest paths were then tried in DFT. The record gives one that runs downhill from the gas if there is one, and otherwise the lowest, preferring those without side reactions. Each saddle has a negative curvature in DFT, and was followed down on both sides. A lower path, or another reaction altogether, may exist. Any barrier between the gas and the path's start wasn't searched for in DFT.", "clusters": "A value “on a cluster” is the slab's in HSE06-D3(BJ), plus the named method's less HSE06-D3(BJ)'s on H19F6MoN7Si5, which is cut from each structure around the reacting atoms, with H on its 12 cut bonds. A gas is its own cluster. Those runs are our DFT code's, all-electron and scalar-relativistic, with the functionals in x2c-TZVPPall with added diffuse functions, and with no counterpoise correction. Whatever the cluster leaves out, such as most of a molecule's binding by dispersion, stays the hybrid's. As a test of the cut, the change from r²SCAN+rVV10 to HSE06-D3(BJ) in the barrier differs by 0.07 eV between cluster and slab, or 7% of that value.", "zero_point_terms": "They are harmonic, from the vibrations of 15 atoms at and around the reacting bonds, with all the others held. Each is for r²SCAN+rVV10's own states, and needn't suit a method whose value is between others. ", "warnings": "The optimiser's points go through the program's interface for dynamics, which can warn of a trajectory's energy whenever the search jumps to an unrelated structure. A real change of electronic state at a given structure shows against its single point, and is then listed as a doubt."}, "known_errors": ["This sort of step missed our check against measurements. Against 4 measured apparent activation energies, of silanes with silica's OH and of water with Al–CH₃, with zero-point terms added, r²SCAN+rVV10 was off by 0.27 eV on average (31% of their mean size), and too low in 2. On the same structures the error was 0.26 eV (30%) in HSE06-D3(BJ), 0.28 eV (33%) in rev-vdW-DF2, 0.48 eV (56%) in RPBE. Of 5 differences over 0.3 eV between those cases, r²SCAN+rVV10 had the right sign in 3, and was off by 0.45 eV (55%) on average. One reference was measured in supercritical CO₂, and one is our slope through two measured rates. No barrier of a metal precursor, or on a nitride, was checked. As a rough test of energies, one molecule's ligand exchanges in r²SCAN+rVV10 released this share of a whole cycle's measured heat, which includes the film's condensation: 72% for Al₂O₃.", "In 97 random steps of this kind, searched with one potential, a second search with twice the tries found a path more than 0.1 eV lower, or one with no barrier, in 16, where barriers averaged 0.9 eV. Three slower ones hadn't ended, and neither search can find a mechanism that wasn't among its routes.", "On our structures, mostly of non-metals, VASP's single points repeated 133 of r²SCAN+rVV10's barriers to 0.008 eV on average (1% of their mean size), and 159 reaction energies to 0.012 eV (1%). A finer k-mesh moved such values by under 0.01 eV on average (under 1%), and by 0.17 eV at most.", "Energies are electronic ones, extrapolated to no smearing, with no zero-point, thermal or entropy terms and no spin–orbit coupling. They hold for this slab and coverage, and the slab's size wasn't varied for this case."], "doubts": ["Some of these results are doubtful; see the notes after them."], "reacting_bonds": {"site_and_mechanism": "at an NH₂ bonded to one Si, with that group's own hydrogen, from a start that also touches an NH₂ bonded to one Si (as the search began, since a pair that it drew together doesn't meet on the path)", "bonds_to_form": ["Mo160–N143"], "bonds_to_break": ["N143–H147", "Mo160–F162"], "pairs_that_the_search_drew_together": ["Mo160–N134", "H147–F162"]}, "outcome": "One saddle was found on the path.", "values": [{"quantity": "barrier"}, {"quantity": "saddle's energy from the gas"}, {"quantity": "reverse barrier"}, {"quantity": "largest rise"}, {"quantity": "adsorption energy", "definition": "The energy of the adsorbed complex less that of the reactants apart. It's negative where the gas binds, before it reacts. Only places near the reacting sites were searched.", "eV": {"r²SCAN+rVV10": -1.08, "HSE06-D3(BJ)": -1.04, "rev-vdW-DF2": -0.8, "RPBE": 0.15, "ωB97M-V on a cluster": -1.07}, "agreement": "The slab's 3 methods with dispersion agree on the sign, and span 0.28 eV, or 26% of r²SCAN+rVV10's value. RPBE, without dispersion, has the opposite sign to r²SCAN+rVV10.", "zero_point_term_to_add_eV": {"r²SCAN+rVV10": 0.05}}, {"quantity": "reaction energy", "definition": "The energy of the products apart less that of the reactants apart. It's negative where the step releases energy. The surface after was relaxed from this path's end, and may not be in its lowest form.", "eV": {"r²SCAN+rVV10": -0.95, "HSE06-D3(BJ)": -1.37, "rev-vdW-DF2": -0.89, "RPBE": -0.34, "ωB97M-V on a cluster": -1.17}, "agreement": "The slab's 3 methods with dispersion agree on the sign, and span 0.48 eV, or 51% of r²SCAN+rVV10's value. RPBE, without dispersion, has the same sign as r²SCAN+rVV10.", "zero_point_term_to_add_eV": {"r²SCAN+rVV10": -0.09}}, {"quantity": "reaction energy before anything leaves", "definition": "The energy of the path's end less that of the reactants apart.", "eV": {"r²SCAN+rVV10": -1.01, "HSE06-D3(BJ)": -1.21, "rev-vdW-DF2": -0.8, "RPBE": 0.21, "ωB97M-V on a cluster": -1.02}, "agreement": "The slab's 3 methods with dispersion agree on the sign, and span 0.41 eV, or 41% of r²SCAN+rVV10's value. RPBE, without dispersion, has the opposite sign to r²SCAN+rVV10.", "zero_point_term_to_add_eV": {"r²SCAN+rVV10": -0.01}}, {"quantity": "desorption energy of what leaves", "definition": "The energy of the products apart less that of the path's end. It includes the surface's relaxation afterwards, and no barrier to it was searched for.", "eV": {"r²SCAN+rVV10": 0.07, "HSE06-D3(BJ)": -0.16, "rev-vdW-DF2": -0.09, "RPBE": -0.55, "ωB97M-V on a cluster": -0.15}, "agreement": "The slab's 3 methods with dispersion disagree on the sign, and span 0.23 eV. RPBE, without dispersion, has the opposite sign to r²SCAN+rVV10. ωB97M-V on a cluster has the opposite sign to r²SCAN+rVV10.", "zero_point_term_to_add_eV": {"r²SCAN+rVV10": -0.08}}], "states": {"about": "All of these are r²SCAN+rVV10's, unless a key names another method. An atom's number is its place in the cell, and a bonded neighbour is any atom within about 1.3 times the sum of the covalent radii, which at a saddle can be a mere contact. Energies count from the surface before the step, with any arriving gas far away. An imaginary wavenumber is from DFT's curvature along a direction that the optimiser's model gave, so its size is a lower limit. Stiff vibrations are the harmonic ones above 1300 cm⁻¹, of the atoms around the reacting bonds alone. A slab's gap and edges are those of the whole thin slab at its k-points, surface states and underside included, so they aren't the material's own. Where a molecule has no bound empty level, its LUMO is a state of its box. The dipole is the whole cell's, and is positive where its positive end is on top.", "in_order": [{"state": "the surface before the step", "is": "a minimum", "lengths_Å": {"N143–H147": 1.01}, "stiff_vibrations_per_cm": [1533, 1538, 3524, 3526, 3624, 3625], "bonded_neighbours_Å": {"N134": "H140 1.01, H137 1.01, Si86 1.73", "N143": "H149 1.01, H147 1.01, Si89 1.73", "H147": "N143 1.01"}, "bader_charges_e": {"N134": -1.57, "N143": -1.57, "H147": 0.36}, "gap_eV": {"r²SCAN+rVV10": 3.73, "HSE06-D3(BJ)": 4.21}, "band_edges_from_the_vacuum_eV": {"r²SCAN+rVV10": {"highest_filled": -4.25, "lowest_empty": -0.52}, "HSE06-D3(BJ)": {"highest_filled": -4.84, "lowest_empty": -0.63}}, "dipole_e_Å": 0.76}, {"state": "the arriving gas", "is": "a molecule of MoF₆", "lengths_Å": {"Mo160–F162": 1.83}, "bonded_neighbours_Å": {"Mo160": "F165 1.83, F166 1.83, F162 1.83, F164 1.83, F163 1.83, F161 1.83", "F162": "Mo160 1.83"}, "bader_charges_e": {"Mo160": 3.25, "F162": -0.54}, "homo_lumo_gap_eV": {"r²SCAN+rVV10": 4.87, "HSE06-D3(BJ)": 6.23}}, {"state": "the adsorbed complex", "is": "a minimum off the path, the lowest that was found with the gas whole, which may lie at another site", "energy_eV": -1.08, "lengths_Å": {"Mo160–F162": 1.85, "Mo160–N151": 2.22, "Mo160–H157": 2.62}, "stiff_vibrations_per_cm": [1554, 1576, 3519, 3539, 3603, 3625], "bonded_neighbours_Å": {"N151": "H157 1.02, H154 1.03, Si91 1.80, Mo160 2.22", "H157": "N151 1.02", "Mo160": "F162 1.85, F163 1.86, F161 1.87, F166 1.87, F165 1.88, F164 1.88, N151 2.22", "F162": "Mo160 1.85"}, "bader_charges_e": {"N151": -1.46, "H157": 0.41, "Mo160": 3.14, "F162": -0.55, "sum over the atoms from the gas": -0.37}, "gap_eV": {"r²SCAN+rVV10": 0.23, "HSE06-D3(BJ)": 1.06}, "dipole_e_Å": -0.19, "other_bonds_since_the_reactants": "N151–Mo160 formed"}, {"state": "the path's start", "is": "a minimum", "energy_eV": -1.03, "lengths_Å": {"Mo160–N143": 2.24, "N143–H147": 1.02, "Mo160–F162": 1.9, "Mo160–N134": 4.55, "H147–F162": 2.09}}, {"state": "the saddle", "is": "a saddle", "energy_eV": 0.0, "lengths_Å": {"Mo160–N143": 1.98, "N143–H147": 1.34, "Mo160–F162": 2.42, "Mo160–N134": 4.44, "H147–F162": 1.1}, "angles_deg": {"H147–N143–Mo160": 81, "F162–Mo160–N143": 64}, "imaginary_wavenumber_per_cm": 495, "stiff_vibrations_per_cm": [1331, 1547, 1654, 2573, 3551, 3654], "bonded_neighbours_Å": {"N134": "H140 1.01, H137 1.01, Si86 1.71", "N143": "H149 1.07, H147 1.34, Si89 1.78, Mo160 1.98", "H147": "F162 1.10, N143 1.34", "Mo160": "F166 1.85, F161 1.85, F165 1.87, F164 1.87, F163 1.88, F162 2.42, N143 1.98", "F162": "H147 1.10, Mo160 2.42"}, "bader_charges_e": {"N134": -1.59, "N143": -1.62, "H147": 0.62, "Mo160": 3.04, "F162": -0.72}, "gap_eV": {"r²SCAN+rVV10": 0.15, "HSE06-D3(BJ)": 0.71}, "dipole_e_Å": -0.24}, {"state": "the path's end", "is": "a minimum", "energy_eV": -1.01, "lengths_Å": {"Mo160–N143": 1.8, "N143–H147": 1.69, "Mo160–F162": 3.31, "Mo160–N134": 4.55, "H147–F162": 0.97}, "stiff_vibrations_per_cm": [1561, 3049, 3103, 3556, 3680], "bonded_neighbours_Å": {"N134": "H140 1.00, H137 1.01, Si86 1.69", "N143": "Si89 1.75, Mo160 1.80", "H147": "F162 0.97", "Mo160": "N143 1.80, F165 1.86, F164 1.87, F166 1.90, F161 1.90, F163 1.91", "F162": "H147 0.97"}, "bader_charges_e": {"N134": -1.64, "N143": -1.54, "H147": 0.7, "Mo160": 3.0, "F162": -0.77}, "gap_eV": {"r²SCAN+rVV10": 1.32, "HSE06-D3(BJ)": 2.3}, "dipole_e_Å": -0.84, "other_bonds_since_the_reactants": "N99–H149 formed, and N143–H149 parted"}, {"state": "the surface after the step", "is": "a minimum", "lengths_Å": {"Mo160–N143": 1.77, "Mo160–N134": 4.7}, "stiff_vibrations_per_cm": [1556, 2933, 3512, 3638], "bonded_neighbours_Å": {"N134": "H140 1.01, H137 1.01, Si86 1.71", "N143": "Si89 1.71, Mo160 1.77", "Mo160": "N143 1.77, F161 1.88, F164 1.90, F165 1.90, F163 1.90, F166 1.91"}, "bader_charges_e": {"N134": -1.6, "N143": -1.51, "Mo160": 2.99}, "gap_eV": {"r²SCAN+rVV10": 1.73, "HSE06-D3(BJ)": 2.74}, "band_edges_from_the_vacuum_eV": {"r²SCAN+rVV10": {"highest_filled": -6.31, "lowest_empty": -4.58}, "HSE06-D3(BJ)": {"highest_filled": -6.97, "lowest_empty": -4.23}}, "dipole_e_Å": -0.95, "other_bonds_since_the_reactants": "N99–H149 formed, and N143–H149 parted"}, {"state": "the leaving gas", "is": "a molecule of HF", "lengths_Å": {"H147–F162": 0.92}, "stiff_vibrations_per_cm": [4094], "bonded_neighbours_Å": {"H147": "F162 0.92", "F162": "H147 0.92"}, "bader_charges_e": {"H147": 0.72, "F162": -0.72}, "homo_lumo_gap_eV": {"r²SCAN+rVV10": 9.73, "HSE06-D3(BJ)": 10.74}}]}, "structures": {"about": "Positions in Å of the reacting groups and the atoms that hold them, with the vacuum along +z. The slab is periodic in its plane, so two bonded atoms may be printed a cell apart. The minima and saddles are r²SCAN+rVV10's.", "the path's start": "Si86 1.53 9.79 13.02; Si89 3.85 11.60 12.97; N134 2.11 8.98 14.42; H137 2.19 9.54 15.25; H140 1.80 8.04 14.60; N143 4.45 12.57 14.38; H147 4.13 13.53 14.23; H149 5.46 12.64 14.25; Mo160 4.18 12.40 16.60; F161 5.25 12.03 18.06; F162 3.17 13.91 16.04; F163 5.10 10.86 16.05; F164 5.56 13.63 16.34; F165 2.74 11.34 16.04; F166 3.01 12.65 18.02", "the saddle": "Si86 1.53 9.80 13.04; Si89 3.88 11.59 12.99; N134 2.09 8.99 14.44; H137 2.25 9.56 15.26; H140 1.77 8.06 14.66; N143 4.56 12.49 14.36; H147 3.94 13.60 14.78; H149 5.47 12.90 14.00; Mo160 4.60 12.15 16.31; F161 5.90 11.32 17.33; F162 3.56 14.22 15.61; F163 4.49 10.34 15.80; F164 5.97 13.41 16.16; F165 2.75 11.87 16.28; F166 4.14 13.03 17.87", "the path's end": "Si86 1.53 9.79 13.05; Si89 3.88 11.61 13.02; N134 2.02 8.99 14.47; H137 2.49 9.48 15.21; H140 1.71 8.07 14.71; N143 4.47 12.40 14.47; H147 4.27 14.05 14.74; H149 6.02 13.06 13.61; Mo160 4.87 12.08 16.20; F161 6.56 11.30 15.81; F162 4.13 15.01 14.83; F163 4.09 10.36 15.98; F164 5.85 13.64 16.53; F165 3.33 12.89 16.87; F166 5.14 11.40 17.95"}, "notes_on_the_results": {"doubts": ["By the path's end, N143–H149 parted too. The equation doesn't show that, and the energies include it.", "Another proposed path, which might be lower, came to nothing in DFT. It reacted in another way first."]}, "run_times": ["search for the step's paths with the learned potential PET-MAD and D3(BJ) (166 atoms): 11,531 s on 16 vCPUs (AMD EPYC).", "first guesses at the step's saddles with the learned potential PET-MAD and D3(BJ) (166 atoms): 509 s on 16 vCPUs (Intel Xeon).", "searches for saddles and their ends with a learned potential, and not DFT, 3 runs (166 atoms): 36 to 609 s each on one shared H100.", "turning groups about their bonds, with no energies: 5 s on 4 vCPUs (AMD EPYC).", "relaxations with a learned potential, and not DFT, 2 runs (164 to 166 atoms): 30 to 63 s each on one shared H100.", "checks of the proposed structures with the learned potential PET-MAD and D3(BJ), 2 runs (166 atoms): 41 to 595 s each on 8 vCPUs (AMD EPYC).", "r²SCAN+rVV10 relaxation in our DFT code, with the learned potential PET-MAD choosing the steps, 12 runs (159 to 166 atoms): 34 to 1,067 s each on 16 vCPUs (AMD EPYC, Intel Xeon).", "r²SCAN+rVV10 single point in our DFT code, with a search for lower electronic states, 15 runs (159 to 166 atoms): 52 to 420 s each on 16 vCPUs (AMD EPYC, Intel Xeon).", "r²SCAN+rVV10 relaxation of a molecule in our DFT code, with the learned potential PET-MAD choosing the steps, 2 runs (2 to 7 atoms): 16 to 20 s each on 8 vCPUs (AMD EPYC).", "r²SCAN+rVV10 single point of a molecule in our DFT code, with a search for lower electronic states, 2 runs (2 to 7 atoms): 26 to 27 s each on 8 vCPUs (AMD EPYC, Intel Xeon).", "r²SCAN+rVV10 search for saddles and their ends in our DFT code, with the learned potential PET-MAD choosing the steps (166 atoms): 4,130 s on 16 vCPUs (AMD EPYC).", "search for the lowest product with the learned potential PET-MAD and D3(BJ) (166 atoms): 461 s on 16 vCPUs (Intel Xeon).", "rev-vdW-DF2 single point of a molecule in our DFT code, with a search for lower electronic states, 2 runs (2 to 7 atoms): 12 to 30 s each on 8 vCPUs (AMD EPYC).", "RPBE single point of a molecule in our DFT code, with a search for lower electronic states, 2 runs (2 to 7 atoms): 9 to 18 s each on 8 vCPUs (AMD EPYC).", "HSE06-D3(BJ) single point of a molecule in our DFT code, with a search for lower electronic states (7 atoms): 8 s on one H200.", "HSE06-D3(BJ) single point of a molecule in our DFT code, with a search for lower electronic states (2 atoms): 24 s on 8 vCPUs (Intel Xeon).", "rev-vdW-DF2 single point in our DFT code, with a search for lower electronic states (159 atoms): 52 s on 16 vCPUs (AMD EPYC).", "RPBE single point in our DFT code, with a search for lower electronic states (159 atoms): 27 s on 16 vCPUs (AMD EPYC).", "HSE06-D3(BJ) single point in our DFT code, with a search for lower electronic states (159 atoms): 14 s on one H200.", "rev-vdW-DF2 single points on 4 structures in our DFT code, with a search for lower electronic states (166 atoms): 286 s on 16 vCPUs (AMD EPYC).", "RPBE single points on 4 structures in our DFT code, with a search for lower electronic states (166 atoms): 223 s on 16 vCPUs (AMD EPYC).", "HSE06-D3(BJ) single points on 4 structures in our DFT code, with a search for lower electronic states (166 atoms): 82 s on one H100.", "r²SCAN+rVV10 force constants by finite differences in our DFT code, 5 runs (159 to 166 atoms): 407 to 958 s each on 16 vCPUs (AMD EPYC).", "r²SCAN+rVV10 force constants by finite differences in our DFT code, 2 runs (2 to 7 atoms): 71 to 226 s each on 8 vCPUs (AMD EPYC, Intel Xeon).", "single points of a molecule or a capped cluster in HSE06-D3(BJ), ωB97M-V, r²SCAN+rVV10, in a triple-zeta basis, in our DFT code, 3 runs (2 to 31 atoms): 5 to 44 s each on 8 vCPUs (AMD EPYC).", "single points of a molecule or a capped cluster in HSE06-D3(BJ), ωB97M-V, r²SCAN+rVV10, in a triple-zeta basis, in our DFT code, 4 runs (36 to 38 atoms): 55 to 72 s each on 16 vCPUs (AMD EPYC)."]}